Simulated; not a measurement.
{"formula": "Ag3MnCr2Se6", "space_group": "C2/m", "property": "magnetic ground state among collinear orders", "method": {"name": "r²SCAN", "program": "dft", "known_error": "On metals of V to Ni other than oxides and halides in our tests, it told rightly whether a magnet has a net moment or is an antiferromagnet in 82 of 96, made strong magnets' net moments 14% too large on average, and gave moments to 13 of 22 that have no magnetic order. Its competing phases and elements may have used any of our builds. Put on one zero, their energies agreed within 0.13 meV per atom in nine of ten, but about one magnetic run in fifty ended in another state."}, "notes": ["The moments are spins alone, and a site's is that within a sphere whose radius is about 0.4 of its atom's shortest bond.", "A label such as Ag1 counts that element's sites, in the structure's order.", "The polarisation is averaged over about 0.1 eV.", "Moments that are too large can reverse the polarisation's sign, as they do in iron.", "In our tests r²SCAN made most magnetic metals' net moments too large, a few by over half. A weak moment can be several times too large, and even a large one may not be real.", "Without a U, r²SCAN can turn an insulating sulfide or selenide with moments into a metal, as r²SCAN did GaV₄S₈ in our tests, though most such metals had no gap in HSE06 either."], "caution": "Some of these results are doubtful; see the notes after them.", "structure": {"cell": {"a": 6.491, "b": 11.236, "c": 6.931, "beta": 108.56}, "sites": [["Ag", "2a", 0, 0, 0], ["Ag", "4g", 0, 0.3309, 0], ["Mn", "2d", 0, 0.5, 0.5], ["Cr", "4h", 0, 0.1663, 0.5], ["Se", "4i", 0.2328, 0, 0.7199], ["Se", "8j", 0.242, 0.3305, 0.7142]], "relaxed_in": "r²SCAN", "starting_structure": "a calculated one from the Alexandria database"}, "values": {"magnetic_order": "ferromagnetic", "kind_of_order_is_decided_in_this_method": true, "net_moment_μB_per_formula_unit": 10.0, "magnetisation_T": 0.49, "site_moments_μB": {"Ag1": -0.03, "Ag2": -0.03, "Mn": 4.06, "Cr": 3.04, "Se1": -0.11, "Se2": -0.13}, "spin_polarisation_at_fermi_level_percent": 97, "list_of_orders": [{"order": "parallel spins", "energy_meV_per_magnetic_atom": 0}, {"order": "spins opposed in none of the Cr–Cr pairs at 3.75 Å, none of the Cr–Mn pairs at 3.75 Å and all at 6.91 Å", "energy_meV_per_magnetic_atom": 10.6}, {"order": "spins opposed in all of the Cr–Cr pairs at 3.75 Å, half of the Cr–Mn pairs at 3.75 Å and half at 6.91 Å", "energy_meV_per_magnetic_atom": 35}, {"order": "Cr opposed to Mn (spins opposed in none of the Cr–Cr pairs at 3.75 Å, all of the Cr–Mn pairs at 3.75 Å and all at 6.91 Å)", "energy_meV_per_magnetic_atom": 50}]}, "ground_state": {"method": "r²SCAN", "program": "dft", "energy_above_hull_meV_per_atom": 45}, "notes_on_the_results": {"notes": ["By their coarse meshes of k-points, the list's energies can be several meV off.", "This is the lowest state found from 14 collinear starts. The list's distances and energies, per Mn or Cr atom, are from rougher runs with fewer k-points, on the structure relaxed from parallel spins. With the two compared states relaxed and with the full k-points, the best other state lies 9.9 meV per Mn or Cr atom higher. The list leaves out further states, from +42 up.", "The minority spin has a gap of 1.53 eV, with the Fermi level within 0.05 eV of its lower edge."]}}